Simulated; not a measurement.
{"formula": "Hf2TiNbO", "space_group": "P4/mmm", "property": "Bader charges", "method": {"name": "r²SCAN, with Bader's analysis of the density", "program": "our DFT code", "known_error": "In our tests on over 100 crystals, our DFT code's and VASP's mean charges of an element differed by 0.01 e in the median, and by about 0.3 e at most, in perchlorates, where our DFT code's match a calculation with all the electrons."}, "notes": ["A Bader charge is not an oxidation state: in a salt it's usually smaller, and in an alloy it also counts how the atoms share the space.", "Our own script averages the atoms' charges, and gives any maximum of the density on a bond between two like atoms of a non-metal or metalloid to those atoms.", "Electrons between the atoms, as in an electride, count as an atom's unless the density has a maximum there.", "The values leave out spin–orbit coupling."], "caution": "The crystal's structure or ground state is in some doubt; see the notes after the results.", "structure": {"cell": {"a": 4.507, "c": 4.048}, "sites": [["Hf", "2e", 0, 0.5, 0.5], ["Ti", "1a", 0, 0, 0], ["Nb", "1c", 0.5, 0.5, 0], ["O", "1b", 0, 0, 0.5]], "relaxed_in": "r²SCAN", "starting_structure": "a calculated one from the Alexandria database"}, "values": {"mean_charges_e": {"Hf": 0.83, "Ti": 0.88, "Nb": -0.99, "O": -1.55}, "mean_basin_volumes_Å3": {"Hf": 17.3, "Ti": 13.0, "Nb": 25.0, "O": 9.7}}, "ground_state": {"method": "r²SCAN", "program": "our DFT code", "energy_above_hull_meV_per_atom": 93, "magnetic_order": "ferrimagnetic", "kind_of_order_is_decided_in_this_method": false}, "notes_on_the_results": {"notes": ["The remaining notes are on the crystal's structure and ground state.", "The magnetic order is undecided, since the lowest states are too close to rank with confidence. DFT often gives a metal weak moments that the real one lacks, so this one's may not be real."]}, "run_times": {"this_property": ["Our DFT code, r²SCAN single point with Bader charges (5 atoms, 1,024 k-points, spin-polarised): 83 s on 4 vCPUs (Intel Xeon)."]}}